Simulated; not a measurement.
{"formula": "Y3SbAs2", "space_group": "P-3m1", "property": "band gap", "method": {"name": "HSE06, without phonons or spin–orbit coupling, but for the values that name the coupling", "program": "dft", "known_error": "In our tests HSE06 closed several narrow gaps, of up to 0.3 eV, and an optical one of 0.75 eV. A zero can also be false where the real crystal has a lower symmetry."}, "structure": {"cell": {"a": 4.176, "c": 10.346}, "sites": [["Y", "1a", 0, 0, 0], ["Y", "2d", "1/3", "2/3", 0.3179], ["Sb", "1b", 0, 0, 0.5], ["As", "2d", "1/3", "2/3", 0.8397]], "relaxed_in": "r²SCAN+rVV10", "starting_structure": "a calculated one from the Open Quantum Materials Database"}, "values": {"band_gap_eV": 0.0, "band_gap_with_spin_orbit_eV": 0.0}, "ground_state": {"method": "r²SCAN+rVV10", "program": "dft", "energy_above_hull_meV_per_atom": 18, "band_gap_eV": 0.0, "band_gap_with_spin_orbit_eV": 0.0, "magnetic_order": "none"}, "notes_on_the_results": {"notes": ["When HSE06 is made self-consistent with spin–orbit coupling, there is still no gap."]}, "run_times": {"this_property": ["HSE06 single point with band energies (6 atoms, 144 k-points, bands at 2 k-points): 26 s on 16 vCPUs (AMD EPYC).", "r²SCAN+SOC single point with band energies (6 atoms, 243 k-points, with a search for the band edges over many further k-points): 9 s on 16 vCPUs (AMD EPYC).", "HSE06+SOC single point (6 atoms, 144 k-points): 96 s on 16 vCPUs (AMD EPYC).", "r²SCAN single point, 2 runs (6 atoms): 5 s (72 k-points) and 11 s (576 k-points) on 4 vCPUs (AMD EPYC).", "r²SCAN single point with band energies (6 atoms, 400 k-points, bands at 192 k-points): 17 s on 4 vCPUs (AMD EPYC).", "Together these used 37 vCPU-minutes."]}}